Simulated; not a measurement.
{"formula": "Cu5Zn2Al", "space_group": "I4/mmm", "property": "relaxed structure and formation energy", "method": {"name": "r²SCAN", "program": "dft", "known_error": "On alloys and other crystals with few anions or none in our tests, it missed measured formation enthalpies by 0.05 eV per atom and volumes by 1.5% on average. Its competing phases and elements may have used any of our builds. Put on one zero, their energies agreed within 0.13 meV per atom in nine of ten, but about one magnetic run in fifty ended in another state."}, "notes": ["A learned potential took the relaxation's first steps, and DFT finished it. No distortion of lower symmetry was looked for, except any that an order of spins or orbitals brings, so the crystal may be unstable against one.", "The hull is built from a list of measured and predicted phases of these elements, in the same method. Most of those were relaxed by a learned potential and then loosely by DFT, which in a few left the potential's cell as it was.", "In our tests the cohesive energies of 22 transition metals missed by 0.4 eV per atom on average, and a compound carries its elements' errors in proportion.", "The states at the Fermi level are averaged over about 0.1 eV.", "A label such as Cu1 counts that element's sites, in the structure's order.", "The formation energy is relative to fcc Cu, hcp Zn and fcc Al.", "Our list of phases has no other structure of this formula, so none was compared."], "values": {"formation_energy_eV_per_atom": -0.146, "energy_above_hull_meV_per_atom": 9, "cohesive_energy_eV_per_atom": 3.4, "band_gap_eV": 0.0, "states_at_fermi_level_per_eV_per_atom": 0.27, "unenhanced_sommerfeld_coefficient_mJ_per_K2_per_mol_of_atoms": 0.64, "density_g_per_cm3": 8.06, "volume_Å3_per_atom": 12.25, "magnetic_order": "none", "dimensions_of_bonding": 3, "is_polar": false, "nearest_neighbours_Å": {"Cu–Al": 2.55, "Cu–Cu": 2.55, "Cu–Zn": 2.56}, "neighbours": {"Cu1": "8 Cu at 2.55 Å and 4 Al at 2.64 Å [cuboctahedron]", "Cu2": "6 Cu (2 at 2.55 and 4 at 2.64 Å), 2 Al at 2.55 Å and 4 Zn (2 at 2.56 and 2 at 2.59 Å) [cuboctahedron]", "Zn": "8 Cu (4 at 2.56 and 4 at 2.59 Å) and 4 Zn at 2.64 Å [cuboctahedron]", "Al": "12 Cu (8 at 2.55 and 4 at 2.64 Å) [cuboctahedron]"}, "shortest_distances_of_other_pairs_Å": {"Zn–Al": 3.53, "Al–Al": 3.73}, "lowest_mixture_of_other_formulas": [{"formula": "Cu10Al3", "space_group": "P6_3/m", "share_of_atoms": 0.542, "formation_energy_eV_per_atom": -0.188, "structure_is_by_analogy": true}, {"formula": "Cu5Zn8", "space_group": "I-43m", "share_of_atoms": 0.371, "formation_energy_eV_per_atom": -0.126, "structure_is_from": "the Materials Project"}, {"formula": "Cu3Zn", "space_group": "Pm-3m", "share_of_atoms": 0.088, "formation_energy_eV_per_atom": -0.076, "structure_is_by_analogy": true}], "energy_above_that_mixture_meV_per_atom": 9}, "structure": {"cell": {"a": 3.734, "c": 14.059}, "sites": [["Cu", "2a", 0, 0, 0], ["Cu", "8g", 0, 0.5, 0.1239], ["Zn", "4e", 0, 0, 0.2486], ["Al", "2b", 0, 0, 0.5]], "relaxed_in": "r²SCAN", "before_relaxation": {"source": "a calculated one from the Alexandria database", "space_group": "I4/mmm", "cell": {"a": 3.723, "c": 14.732}, "sites": [["Cu", "2a", 0, 0, 0], ["Cu", "8g", 0, 0.5, 0.1232], ["Zn", "4e", 0, 0, 0.2487], ["Al", "2b", 0, 0, 0.5]]}}, "notes_on_the_results": {"notes": ["The relaxed crystal is itself among the listed phases, one from Alexandria.", "No lower state came from starting with parallel spins."]}, "run_times": {"relaxation_and_ground_state": ["The learned potential PET-MAD, first guess at the structure, which DFT may not use (8 atoms): 13 s on 4 vCPUs (AMD EPYC).", "r²SCAN single point, 5 runs (8 atoms): from 7 s (100 k-points, spin-polarised) to 14 s (1,125 k-points) on 4 vCPUs (AMD EPYC), summing to 51 s.", "r²SCAN relaxation (8 atoms, 400 k-points, 9 steps): 21 s on 4 vCPUs (AMD EPYC).", "r²SCAN single point with band energies (8 atoms, 512 k-points, bands at 223 k-points): 23 s on 4 vCPUs (AMD EPYC).", "Together these used 7.2 vCPU-minutes."]}}